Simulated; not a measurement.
{"formula": "Sr2PtInO6", "space_group": "P2_1/c", "property": "plasma frequency and Fermi velocity", "method": {"name": "r²SCAN", "program": "The DFT code and BoltzTraP2 26.3.1", "known_error": "In our tests on 28 metals, its plasma frequencies missed the measured ones by 13% in the median and were mostly too high, most of all in the magnets Fe and FeSn, at 1.7 and 2.6 times the measured."}, "notes": ["BoltzTraP2 interpolated the bands from 4370 irreducible k-points. The sums over the Fermi surface are at 300 K, without spin–orbit coupling. The plasma frequency is Drude's, unscreened. All electrons are taken to have one mean free path λ, which isn't calculated. Correlations that make electrons heavier are left out.", "These are the figures of the magnetic order that is given, and can change much with that order.", "The remaining notes are on the crystal's structure and ground state.", "Without a U, r²SCAN can turn an insulating oxide or halide with moments into a metal.", "The magnetic orders were compared without spin–orbit coupling, which is strong on Pt, and can change which is lowest.", "r²SCAN can give a metal moments that are too large, or that the real one lacks, and can choose the wrong order."], "caution": "The crystal's structure or ground state is in some doubt; see the notes after the results.", "structure": {"cell": {"a": 5.703, "b": 5.726, "c": 9.854, "beta": 125.09}, "sites": [["Sr", "4e", 0.2418, 0.037, 0.7493], ["Pt", "2a", 0, 0, 0], ["In", "2d", 0.5, 0, 0.5], ["O", "4e", 0.1603, 0.2208, 0.4603], ["O", "4e", 0.2384, 0.7036, 0.4604], ["O", "4e", 0.3151, 0.0164, 0.2402]], "relaxed_in": "r²SCAN", "starting_structure": "a calculated one from the Alexandria database"}, "values": {"plasma_frequency_eV": 0.96, "rms_fermi_velocity_1e5_m_per_s": 0.92, "resistivity_times_mean_free_path_1e-16_ohm_m2": 55.7, "lowest_plasma_frequency_eV": 0.88, "highest_plasma_frequency_eV": 1.06, "resistivity_times_mean_free_path_along_best_axis_1e-16_ohm_m2": 46.0, "resistivity_times_mean_free_path_along_worst_axis_1e-16_ohm_m2": 64.5, "spin_polarisation_of_current_percent": -91}, "ground_state": {"method": "r²SCAN", "program": "dft", "energy_above_hull_meV_per_atom": 8, "magnetic_order": "ferromagnetic", "kind_of_order_is_decided_in_this_method": false}, "notes_on_the_results": {"notes": ["The plasma frequency is 1.06 eV along b, 0.91 at 8° from the normal to the ab plane and 0.88 at 8° from a, with a root mean square of 0.96.", "The resistivity times λ is 46.0 × 10⁻¹⁶ Ω m² along b, 60.3 at 13° from the normal to the ab plane and 64.5 at 13° from a, with a harmonic mean of 55.7.", "The mean plasma frequency is 0.21 eV for the majority spin and 0.93 eV for the minority spin, which add in squares. In these sums the two spins have 0.03 and 0.52 states per eV and atom, with root-mean-square velocities of 0.85 and 0.92 × 10⁵ m/s. With one relaxation time, the current's spin polarisation is 91%, in favour of the minority spin.", "The remaining notes are on the crystal's structure and ground state.", "The magnetic order is undecided, since the lowest states are too close to rank with confidence.", "Spin–orbit coupling takes the ground state's largest spin moment from 0.32 to 0.13 μB."]}, "run_times": {"this_property": ["r²SCAN single point with band energies, 17 runs (20 atoms, 336 k-points, spin-polarised): from 45 s (bands at 84 k-points) to 1.8 min (bands at 320 k-points) on 16 vCPUs (AMD EPYC), summing to 22 min.", "BoltzTraP2, band interpolation and Boltzmann transport, 4 runs (20 atoms): from 3 s (10 bands, 84 irreducible k-points) to 17 s (11 bands, 1,612 irreducible k-points) on 4 vCPUs (AMD EPYC), summing to 28 s.", "BoltzTraP2, band interpolation and Boltzmann transport (20 atoms, 11 bands, 4,370 irreducible k-points): 48 s on 32 vCPUs (AMD EPYC).", "Together these used 6.4 vCPU-hours."]}}